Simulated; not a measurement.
{"formula": "Tc", "space_group": "P6_3/mmc", "property": "relaxed structure and ground state", "method": {"name": "optB86b-vdW", "program": "VASP 6.6.1", "in_general": "The crystal is relaxed with density functional theory in VASP, a plane-wave PAW code, using optB86b-vdW, a nonlocal van der Waals functional, with spin. DFT starts from a learned potential's guess (PET-MAD or PET-OMat) where that lies near the starting structure, and from the starting structure too where the guess goes far. A few collinear magnetic orders are tried wherever a moment survives, and the relaxation keeps the starting symmetry unless such an order lowers it. All this is at 0 K, for perfectly ordered crystals, without zero-point energy, spin–orbit coupling or a Hubbard U. VASP gives the energies, forces and stresses, and our own optimiser moves the atoms and the cell, with the stress corrected for the finite cutoff."}, "notes": ["Technetium has no stable isotope, so this crystal is radioactive."], "structure": {"cell": {"a": 2.739, "c": 4.381}, "sites": [["Tc", "2c", "1/3", "2/3", 0.25]], "relaxed_in": "optB86b-vdW", "starting_structure": "a measured one from the Crystallography Open Database", "before_relaxation": {"space_group": "P6_3/mmc", "cell": {"a": 2.74, "c": 4.398}, "sites": [["Tc", "2c", "1/3", "2/3", 0.25]]}}, "values": {"volume_Å3_per_atom": 14.23, "density_g_per_cm3": 11.42, "formation_energy_eV_per_atom": 0.0, "band_gap_eV": 0.0, "magnetic_order": "none"}, "measured": ["Measured at an unlisted temperature: a = 2.740 Å and c = 4.398 Å (Trzebiatowski and Rudzinski, Journal of the Less-Common Metals 6, 244, 1964; COD 1541062). The relaxed volume is 0.5% smaller."], "notes_on_the_results": {"notes": ["Relaxed Tc: space group P6_3/mmc, 2 atoms in the primitive cell, 14.23 Å³ per atom, 11.42 g/cm³", "Neighbours: Tc has 12 Tc (6 at 2.70 and 6 at 2.74 Å) [anticuboctahedron].", "Formation energy: 0.000 eV per atom, from hcp Tc (space group P6_3/mmc).", "Magnetism: no moments. No lower state came from starting with parallel or opposed spins.", "Band gap (optB86b-vdW): none, so it is a metal. The density of states at the Fermi level, averaged over about 0.1 eV, is 0.95 per eV per atom."]}, "run_times": {"this_calculation": ["VASP, optB86b-vdW single point, 6 runs (light settings): from 16 s (2 atoms, 1,764 k-points) to 70 s (4 atoms, 882 k-points, spin-polarised) on 16 vCPUs, summing to 3.8 min.", "The learned potential PET-OMat, finite-difference Hessian to precondition DFT's relaxation, 2 runs (2 atoms): 7 to 10 s each on 4 vCPUs (AMD EPYC).", "VASP, optB86b-vdW relaxation, 2 runs (2 atoms, 4 steps): 53 s (2,025 k-points) and 58 s (4,332 k-points) on 16 vCPUs.", "VASP, optB86b-vdW single point with band energies (2 atoms, 1,764 k-points, bands at 300 k-points): 31 s on 16 vCPUs (AMD EPYC).", "Together these used 1.7 vCPU-hours."]}}